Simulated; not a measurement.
{"formula": "La4N2Se3", "space_group": "C2/c", "property": "refractive index and optical absorption", "method": {"name": "r²SCAN+rVV10 by independent particles, moved to HSE06's gap, without excitons, local fields, phonons or spin–orbit coupling", "program": "dft", "known_error": "In our tests on 54 crystals with direct gaps over 1.2 eV, it missed the refractive index measured below the gap by 3% on average, while Abbe numbers were about a quarter too high, and absorption near the edge was often only half the measured."}, "notes": ["r²SCAN+rVV10 misplaces the f levels of La, so the transitions from or to them are unreliable.", "The onsets share the error of HSE06's gap. In our tests on 150 semiconductors to which it gave 1 to 4 eV, HSE06 missed the measured gap by 0.3 eV on average, and was up to about 1 eV too narrow in ionic ones.", "Coordinates of k are in the reciprocal axes of the conventional cell.", "The remaining notes are on the crystal's structure and ground state.", "The gap in r²SCAN+rVV10 is typically 20 to 30% too narrow, by our tests."], "values": {"refractive_index_at_long_wavelengths": 2.57, "electronic_permittivity": 6.62, "refractive_index_at_589_nm": 2.77, "refractive_index_at_589_nm_by_polarisation": {"at 44° from c": 2.72, "along b": 2.79, "at 44° from a": 2.81}, "birefringence_at_long_wavelengths": 0.062, "birefringence_at_589_nm": 0.091, "abbe_number": null, "onset_of_direct_absorption_at_1_per_μm_eV": 2.56, "onset_above_band_gap_eV": 0.18, "onset_of_direct_absorption_at_10_per_μm_eV": 3.35, "direct_absorption_at_589_nm_per_μm": 0, "efficiency_of_an_ideal_solar_cell_0.5_μm_thick_by_direct_absorption_percent": 10.4}, "structure": {"cell": {"a": 13.347, "b": 10.342, "c": 6.57, "beta": 89.96}, "sites": [["La", "8f", 0.1255, 0.1816, 0.0295], ["La", "8f", 0.1647, 0.422, 0.5741], ["N", "8f", 0.2058, 0.3745, 0.9164], ["Se", "4e", 0, 0.4031, 0.25], ["Se", "8f", 0.1162, 0.1308, 0.5356]], "relaxed_in": "r²SCAN+rVV10", "starting_structure": "a calculated one from the Materials Project"}, "ground_state": {"method": "r²SCAN+rVV10", "program": "dft", "energy_above_hull_meV_per_atom": 0, "magnetic_order": "none"}, "notes_on_the_results": {"notes": ["Every transition is moved up by 0.51 eV, which makes the least direct gap 2.41 eV, as in HSE06. The band gap in HSE06 is 2.39 eV, and without phonons nothing is absorbed between the two.", "The transition across r²SCAN+rVV10's least direct gap, at a point near k = (0, 0.57, 0), is weak: its Kane energy 2|p|²/m is 0.01 eV, as a mean over polarisations. The first transition at that point whose mean Kane energy is 1 eV or more lies 1.97 eV higher.", "Some polarisation reaches 1 per μm at 2.53 eV, and at 2.73 eV all of them do, a spread of 0.20 eV. The first polarisation lies along b and the last at 28° from a, 90° apart.", "Up to 9 eV, the mean ε₂, smoothed, has a peak of 10 at 5.0 eV.", "The mean index rises by 0.2337 from 656 to 486 nm, for an Abbe number of 7.6, which doesn't count, since the crystal absorbs at or near those wavelengths.", "Sunlight (AM1.5G) offers 7.7 mA/cm² above the band gap of 2.39 eV, of which a film 500 nm thick on a mirror, with no reflection at its front, absorbs 5.5. With only the radiative loss of a perfect absorber with that gap, a film's efficiency would be 10.4%."]}, "run_times": {"this_property": ["HSE06 single point with band energies (18 atoms, 36 k-points, bands at 5 k-points): 32 s on 32 vCPUs (AMD EPYC).", "r²SCAN+rVV10 single point with independent-particle optics, 2 runs (18 atoms, 48 k-points): 23 s (1 k-point for the optics, 128 empty bands) and 20 min (179 empty bands) on 16 vCPUs (AMD EPYC).", "Together these used 5.7 vCPU-hours."]}}